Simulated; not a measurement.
{"formula": "Ni7P4", "space_group": "P-6m2", "property": "Bader charges", "method": {"name": "r²SCAN, with Bader's analysis of the density", "program": "our DFT code", "known_error": "In our tests on over 100 crystals, our DFT code's and VASP's mean charges of an element differed by 0.01 e in the median, and by about 0.3 e at most, in perchlorates, where our DFT code's match a calculation with all the electrons."}, "notes": ["Sites are numbered by element in the order of the structure's list, and are given only where an element's atoms differ by 0.05 e or more.", "A Bader charge is not an oxidation state: in a salt it's usually smaller, and in an alloy it also counts how the atoms share the space.", "Our own script averages the atoms' charges, and gives any maximum of the density on a bond between two like atoms of a non-metal or metalloid to those atoms.", "Electrons between the atoms, as in an electride, count as an atom's unless the density has a maximum there."], "caution": "The crystal's structure or ground state is in some doubt; see the notes after the results.", "structure": {"cell": {"a": 6.678, "c": 3.231}, "sites": [["Ni", "1a", 0, 0, 0], ["Ni", "3j", 0.5363, 0.4637, 0], ["Ni", "3k", 0.1961, 0.8039, 0.5], ["P", "1c", "1/3", "2/3", 0], ["P", "3k", 0.8267, 0.1733, 0.5]], "relaxed_in": "r²SCAN", "starting_structure": "a calculated one from the Alexandria database"}, "values": {"mean_charges_e": {"Ni": 0.24, "P": -0.42}, "charges_of_unlike_sites_e": {"Ni1": 0.39, "Ni2": 0.27, "Ni3": 0.16, "P1": -0.51, "P2": -0.39}, "mean_basin_volumes_Å3": {"Ni": 10.1, "P": 13.5}}, "ground_state": {"method": "r²SCAN", "program": "our DFT code", "energy_above_hull_meV_per_atom": 95, "magnetic_order": "antiferromagnetic"}, "notes_on_the_results": {"notes": ["The remaining notes are on the crystal's structure and ground state.", "Only some starts reach its moments, and DFT often gives such a metal moments that the real one lacks, so this one's may not be real."]}, "run_times": {"this_property": ["Our DFT code, r²SCAN single point with Bader charges (22 atoms, 480 k-points, spin-polarised): 2.8 min on 16 vCPUs (AMD EPYC)."]}}